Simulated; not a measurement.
{"series": "Exchange of hydroxide, oxide or water for HF, to give Si(IV) with n × fluoride, at a net charge of −2", "what_changes": "the number of ligands, n", "about": "These values are gathered from the members' own records, and the series may have further members that aren't given here. A pair of members is compared in the methods that have both. The methods disagree on it if two put it in opposite orders, each by more than any stated margin, and it's otherwise too close to tell if one is within that margin. Signs are counted likewise. A percentage is null where the mean size is within the margin. Agreement between methods doesn't show that they're right.", "quantities": [{"quantity": "log₁₀ K of exchange, with 12 outer waters", "methods_and_checks": ["Single points in def2-TZVPD and SMD water, with any CCSD(T) in a local approximation (DLPNO) and near its basis limit, on B3LYP-D4's structures and vibrations of the lowest forms that a learned potential proposed, at 25 °C. Any CCSD(T) has ωB97M-V's outer waters. All methods share their arrangements, which scatter by about 6 kJ/mol a solute, so small differences between members may be chance. We found too few measured constants of this sort to check it. As a rough guide, this is the check of our binding constants. Against 553 binding constants that were measured, or follow from measured constants, ωB97M-V's values with 12 outer waters were 2.5 powers of ten off on average (50% of their mean size), with a mean error of +1.8."], "members": [{"member": "n = 1", "note": "[SiO₂(OH)₂]²⁻ + HF ⇌ [SiO₂F(OH)]²⁻ + H₂O.", "ωB97M-V": 5.2, "PBE0-D3(BJ)": 4.6, "r²SCAN-D4": 3.6, "CCSD(T)": 4.9}, {"member": "n = 2", "note": "[SiO₂F(OH)]²⁻ + HF ⇌ [SiO₂F₂]²⁻ + H₂O.", "ωB97M-V": 6.0, "PBE0-D3(BJ)": 4.6, "r²SCAN-D4": 4.3, "CCSD(T)": 5.9}, {"member": "n = 3", "note": "[SiO₂F₂]²⁻ + HF + H₂O ⇌ [SiF₃(OH)₃]²⁻.", "ωB97M-V": 4.6, "PBE0-D3(BJ)": -0.2, "r²SCAN-D4": 1.7, "CCSD(T)": 3.0}, {"member": "n = 4", "note": "[SiF₃(OH)₃]²⁻ + HF ⇌ [SiF₄(OH)₂]²⁻ + H₂O.", "ωB97M-V": 6.6, "PBE0-D3(BJ)": 6.4, "r²SCAN-D4": 5.0, "CCSD(T)": 6.6}, {"member": "n = 5", "note": "[SiF₄(OH)₂]²⁻ + HF ⇌ [SiF₅(OH)]²⁻ + H₂O.", "ωB97M-V": 9.3, "PBE0-D3(BJ)": 7.3, "r²SCAN-D4": 7.8, "CCSD(T)": 9.4}, {"member": "n = 6", "note": "[SiF₅(OH)]²⁻ + HF ⇌ [SiF₆]²⁻ + H₂O.", "ωB97M-V": 4.7, "PBE0-D3(BJ)": 5.2, "r²SCAN-D4": 3.6, "CCSD(T)": 4.9}], "agreement": {"margin": 0.5, "all methods": {"on_each_member's_sign": {"agree": 5, "disagree": 0, "too_close_to_tell": 1}, "on_each_pair's_order": {"agree": 11, "disagree": 1, "too_close_to_tell": 3}}, "PBE0-D3(BJ) against ωB97M-V": {"on_each_member's_sign": {"agree": 5, "disagree": 0, "too_close_to_tell": 1}, "on_each_pair's_order": {"agree": 11, "disagree": 1, "too_close_to_tell": 3}, "mean_difference": -1.42, "mean_absolute_difference_as_percent_of_the_mean_size": 26.1, "mean_absolute_difference_in_changes_between_members_as_percent_of_their_mean_size": 109.0}, "r²SCAN-D4 against ωB97M-V": {"on_each_member's_sign": {"agree": 6, "disagree": 0}, "on_each_pair's_order": {"agree": 13, "disagree": 0, "too_close_to_tell": 2}, "mean_difference": -1.73, "mean_absolute_difference_as_percent_of_the_mean_size": 28.6, "mean_absolute_difference_in_changes_between_members_as_percent_of_their_mean_size": 32.0}, "CCSD(T) against ωB97M-V": {"on_each_member's_sign": {"agree": 6, "disagree": 0}, "on_each_pair's_order": {"agree": 13, "disagree": 0, "too_close_to_tell": 2}, "mean_difference": -0.283, "mean_absolute_difference_as_percent_of_the_mean_size": 6.3, "mean_absolute_difference_in_changes_between_members_as_percent_of_their_mean_size": 34.3}}}, {"quantity": "log₁₀ K of exchange, with no outer waters", "methods_and_checks": ["Single points in def2-TZVPD and SMD water, with any CCSD(T) in a local approximation (DLPNO) and near its basis limit, on B3LYP-D4's structures and vibrations of the lowest forms that a learned potential proposed, at 25 °C. Each species' form was chosen by ωB97M-V, allowing for outer waters, and so needn't be its lowest without them, or in another method. We found too few measured constants of this sort to check it. As a rough guide, this is the check of our binding constants. Against 553 binding constants that were measured, or follow from measured constants, ωB97M-V's values with no outer waters were 9.3 powers of ten off on average (185% of their mean size), with a mean error of +9.3."], "members": [{"member": "n = 1", "note": "[SiO₂(OH)₂]²⁻ + HF ⇌ [SiO₂F(OH)]²⁻ + H₂O.", "ωB97M-V": 10.4, "PBE0-D3(BJ)": 10.2, "r²SCAN-D4": 10.7, "LC-ωPBE-D3(BJ)": 10.4, "CCSD(T)": 10.2}, {"member": "n = 2", "note": "[SiO₂F(OH)]²⁻ + HF ⇌ [SiO₂F₂]²⁻ + H₂O.", "ωB97M-V": 9.3, "PBE0-D3(BJ)": 9.2, "r²SCAN-D4": 9.6, "LC-ωPBE-D3(BJ)": 9.2, "CCSD(T)": 9.2}, {"member": "n = 3", "note": "[SiO₂F₂]²⁻ + HF + H₂O ⇌ [SiF₃(OH)₃]²⁻.", "ωB97M-V": 11.5, "PBE0-D3(BJ)": 9.9, "r²SCAN-D4": 12.2, "LC-ωPBE-D3(BJ)": 10.9, "CCSD(T)": 9.9}, {"member": "n = 4", "note": "[SiF₃(OH)₃]²⁻ + HF ⇌ [SiF₄(OH)₂]²⁻ + H₂O.", "ωB97M-V": 12.1, "PBE0-D3(BJ)": 12.1, "r²SCAN-D4": 12.5, "LC-ωPBE-D3(BJ)": 12.2, "CCSD(T)": 12.1}, {"member": "n = 5", "note": "[SiF₄(OH)₂]²⁻ + HF ⇌ [SiF₅(OH)]²⁻ + H₂O.", "ωB97M-V": 11.8, "PBE0-D3(BJ)": 11.7, "r²SCAN-D4": 12.2, "LC-ωPBE-D3(BJ)": 11.8, "CCSD(T)": 11.9}, {"member": "n = 6", "note": "[SiF₅(OH)]²⁻ + HF ⇌ [SiF₆]²⁻ + H₂O.", "ωB97M-V": 11.2, "PBE0-D3(BJ)": 11.2, "r²SCAN-D4": 11.6, "LC-ωPBE-D3(BJ)": 11.2, "CCSD(T)": 11.4}], "agreement": {"margin": 0.5, "all methods": {"on_each_member's_sign": {"agree": 6, "disagree": 0}, "on_each_pair's_order": {"agree": 9, "disagree": 1, "too_close_to_tell": 5}}, "PBE0-D3(BJ) against ωB97M-V": {"on_each_member's_sign": {"agree": 6, "disagree": 0}, "on_each_pair's_order": {"agree": 10, "disagree": 0, "too_close_to_tell": 5}, "mean_difference": -0.333, "mean_absolute_difference_as_percent_of_the_mean_size": 3.0, "mean_absolute_difference_in_changes_between_members_as_percent_of_their_mean_size": 46.5}, "r²SCAN-D4 against ωB97M-V": {"on_each_member's_sign": {"agree": 6, "disagree": 0}, "on_each_pair's_order": {"agree": 11, "disagree": 0, "too_close_to_tell": 4}, "mean_difference": 0.417, "mean_absolute_difference_as_percent_of_the_mean_size": 3.8, "mean_absolute_difference_in_changes_between_members_as_percent_of_their_mean_size": 12.4}, "LC-ωPBE-D3(BJ) against ωB97M-V": {"on_each_member's_sign": {"agree": 6, "disagree": 0}, "on_each_pair's_order": {"agree": 11, "disagree": 0, "too_close_to_tell": 4}, "mean_difference": -0.1, "mean_absolute_difference_as_percent_of_the_mean_size": 1.2, "mean_absolute_difference_in_changes_between_members_as_percent_of_their_mean_size": 20.5}, "CCSD(T) against ωB97M-V": {"on_each_member's_sign": {"agree": 6, "disagree": 0}, "on_each_pair's_order": {"agree": 10, "disagree": 0, "too_close_to_tell": 5}, "mean_difference": -0.267, "mean_absolute_difference_as_percent_of_the_mean_size": 3.3, "mean_absolute_difference_in_changes_between_members_as_percent_of_their_mean_size": 54.1}}}, {"quantity": "the product's shortest bond from the centre to that ligand, in Å", "methods_and_checks": ["B3LYP-D4 in C-PCM water, with no outer waters. Each species' form was chosen by ωB97M-V, allowing for outer waters, and so needn't be its lowest without them, or in another method."], "members": [{"member": "n = 1", "note": "In [SiO₂F(OH)]²⁻.", "B3LYP-D4": 1.686}, {"member": "n = 2", "note": "In [SiO₂F₂]²⁻.", "B3LYP-D4": 1.671}, {"member": "n = 3", "note": "In [SiF₃(OH)₃]²⁻.", "B3LYP-D4": 1.741}, {"member": "n = 4", "note": "In [SiF₄(OH)₂]²⁻.", "B3LYP-D4": 1.727}, {"member": "n = 5", "note": "In [SiF₅(OH)]²⁻.", "B3LYP-D4": 1.714}, {"member": "n = 6", "note": "In [SiF₆]²⁻.", "B3LYP-D4": 1.713}]}]}